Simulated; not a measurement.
{"formula": "Ba2HgNpS6", "space_group": "P2_1/c", "property": "Mössbauer parameters", "of": {"nucleus": "237Np"}, "method": {"name": "r²SCAN+rVV10", "program": "dft", "known_error": "In our tests its isomer shifts missed 6 measured ones by 6 mm/s on average, of a range of 92."}, "notes": ["The parameters are for atoms at rest. They are calculated with harder PAW data than usual. Velocities are for the γ ray of 59.54 keV. The coupling is eQVzz, for the ground level's tabulated quadrupole moment Q of +3886 mb (Stone, IAEA, INDC(NDS)-0833, 2021).", "The isomer shift is against NpAl₂, from the density at the nucleus by a straight line that is fitted to the measured shifts of 6 sites. So few sites, of which only one is in a metal, make the known error itself unsure. The one of Np(VI) was missed by 16 mm/s when it was left out of the fit. We haven't compared this nucleus's calculated couplings with measured ones.", "Spin–orbit coupling is left out, which can move the gradients at and beside Hg and Np. In our tests it moved some heavy elements' by next to nothing, and Bi's in Bi₂Se₃ by over half.", "The gradients are those of the magnetic state, whose order, uneven filling of the orbitals or slight distortion can give a site a gradient or an asymmetry that the structure's symmetry forbids.", "The remaining notes are on the crystal's structure and ground state.", "A partly filled 5f shell has several states in r²SCAN, and a calculation can end in one that is up to 0.1 eV per atom above the lowest, with another gap and another ranking of the magnetic orders.", "The ground state's moments on neptunium are the spins alone, without the orbital moments that spin–orbit coupling brings. The real moments on neptunium, and their order, may be quite different, or they may vanish.", "r²SCAN puts the filled 5f levels of neptunium too high and the empty ones too low, so the real gap may be much wider than r²SCAN's.", "r²SCAN+rVV10 can choose the wrong magnetic order, or give one to a crystal that really has none."], "structure": {"cell": {"a": 7.217, "b": 7.661, "c": 11.976, "beta": 126.35}, "sites": [["Ba", "4e", 0.2298, 0.0756, 0.7495], ["Hg", "2a", 0, 0, 0], ["Np", "2d", 0.5, 0, 0.5], ["S", "4e", 0.1715, 0.1786, 0.4558], ["S", "4e", 0.276, 0.7241, 0.453], ["S", "4e", 0.3366, 0.0226, 0.2409]], "relaxed_in": "r²SCAN+rVV10", "starting_structure": "a calculated one from the Alexandria database"}, "values": {"sites": {"Np": {"isomer_shift_mm_per_s": -34, "quadrupole_coupling_mm_per_s": null}}}, "ground_state": {"method": "r²SCAN+rVV10", "program": "dft", "energy_above_hull_meV_per_atom": 119, "magnetic_order": "antiferromagnetic"}, "notes_on_the_results": {"notes": ["At Np the calculation gives a quadrupole coupling eQVzz of +27.06 mm/s, from Vzz = +13.8 at 69° to its shortest bond (to S) and η = 0.25, with Vzz in 10²¹ V/m².", "No quadrupole coupling is given as a value, since the f shell may be partly filled, and this calculation can't be relied on for which of its orbitals are filled.", "No hyperfine field is given, since at Np it usually comes mostly from the 5f electrons' orbital moment, which needs spin–orbit coupling."]}, "run_times": {"this_property": ["r²SCAN+rVV10 single point with electric field gradients (20 atoms, 72 k-points, spin-polarised, 800 eV cutoff): 6.0 min on 16 vCPUs (Intel Xeon)."]}}